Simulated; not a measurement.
{"subject": "A step of wet etching: the Si–Ge bond of SiH–Ge at a corner of a ten-atom cage cut from silicon and capped with H, as on a (111) face, with Si elsewhere, attacked in water by HF₂⁻, with 3 further water molecules", "context": "The cluster is a free molecule that stands for one site of SiGe, with no lattice to hold it. The etchant is met in buffered and dilute HF. Clusters and etchants are crossed systematically, so this needn't be a workable etch, and one step's rate isn't a film's etch rate.", "cluster_smiles": "[SiH2]1[SiH]2[SiH2][SiH]3[SiH2][SiH]1[SiH2][SiH:1]([SiH2]2)[GeH2:2]3", "etchant_smiles": "[F-:3].F", "numbered_atoms": "1 is the centre, 2 leaves it, and 3 or an atom like it attacks. Protons on N, O, S and halogens are free to move, so the names are of the starting forms.", "total_charge": -1, "method": {"search": "A learned potential (OrbMol-v2), with a correction for the solvent that we fitted to DFT, searched at random for the complexes, intermediates and saddles, with protons passing directly or by way of the other molecules. It kept only paths on which the named etchant breaks the named bond, though a water may bind the centre too, and which leave the cluster's other bonds whole. So an attack by another of the molecules, on another bond or on a capping group may be faster. Most of that search ran on a quicker network that we taught to copy the potential, which then refined the lowest. All structures are closed shells, so no path by way of radicals, or of the solid's own electrons and holes, was searched.", "structures_and_vibrations": "B3LYP-D4 in PySCF, in a C-PCM continuum of water with SMD's radii (but at least 2 Å for metals), then converged the lowest candidates, followed each saddle downhill to both its ends by relaxations in short steps, and gave the vibrations, by differences of its forces. Its basis is def2-SVP on H to F, and def2-TZVP on heavier atoms without the main groups' f functions, with diffuse functions on N, chalcogens and halogens. Every structure, vibration and energy here is from DFT or beyond. ", "energies": "Final energies are single points by PySCF, in the def2-TZVPD basis with density fitting, in SMD's continuum of water at 25 °C, with SMD18's radii for Br and I and at least 2 Å for each metal. Elements past Kr have def2's scalar-relativistic core potentials, and there is no other relativity, no spin–orbit coupling and no counterpoise correction. The second continuum is C-PCM, with 1.2 times the van der Waals radii (1.32 Å for H, and at least 2.4 Å for metals) and no surface tensions. The values in a vacuum are on the same structures. There most ions with two or more negative charges don't bind their last electrons, which only the basis holds in.", "charges_and_bond_orders": "Charges, Wiberg's bond orders (both in intrinsic atomic orbitals) and frontier levels are ωB97M-V's in SMD. Atoms are numbered by their lines in that point's own structure, and angles are in degrees.", "free_energies": "A free energy adds to each method's energy the zero-point and thermal terms of a rigid rotor and harmonic oscillator, with Grimme's free-rotor entropy for soft modes, at 1 mol/L. Each state is the lowest arrangement that was found for it, with no symmetry number or entropy of conformers, so values are for one bond. Changes of conformer and of hydrogen bonds, the moves of protons away from an intermediate's centre or within the reactants' and products' complexes, and a metal's uptake of water are all taken to be fast.", "barriers_and_rates": "The barrier is the largest rise in free energy along the path, from the separate reactants, their complex, or any intermediate that is reached before that rise's top. B3LYP-D4, with estimated thermal terms, judges which minima off the path are so reached. But where such a minimum seemed deep enough to raise the barrier, and its way in lay within about 30 kJ/mol of that top, ωB97M-V at 25 °C settles it for all methods. Every method's barrier is along the path that is lowest by ωB97M-V, which needn't be its own lowest. Rates are Eyring's, with no tunnelling or recrossing. The continuum is that of pure water at 25 °C at every temperature, which is a rough stand-in for a hot or concentrated bath, and its own entropy is counted in the energy. Bringing molecules together costs a gas's entropy here, so a barrier from the separate reactants probably grows too fast with temperature, by roughly 15 kJ/mol in 100 K, and these rates give no reliable activation energy."}, "known_errors": "These calculations missed their check against measurements, in every method. On 31 measured rates of molecules in water, ωB97M-V's barriers are 13 kJ/mol (17%) off on average, which is over a hundredfold in rate. It orders 49 of 53 clearly different pairs of molecules' rates rightly, but its differences are about as far off as the measured ones are large. Against 19 etch rates of Si, Ge and their compounds, each taken as one site's barrier, it's 27 kJ/mol (30%) off, and orders only 16 of 21 clear pairs rightly, so it doesn't predict selectivities. Its 22 activation energies are 30 kJ/mol (51%) too low on average. No molecule tested an oxidation, fluoride's attack on Si, or any bond of Si or Ge but Si–O, and nothing tested HfO₂, ZrO₂, a low-k film or any III–V compound but AlN. For bonds of Ge, ωB97M-V rightly makes SiGe slower than Si in TMAH, but with a barrier 40 kJ/mol (46%) too high. That of Ge in H₂O₂ is 57 (83%) too high, which wrongly makes it slower than Si there, though it really etches far faster. In our own tests, three new searches in place of the one, with an earlier and less thorough way of following them up, moved 102 barriers by 4 kJ/mol (6%) on average, 13 of them by over 10, and by at most 26. Converging and vibrating the structures again in a triple-zeta basis on every atom moved 21 smaller cases' barriers by 1.2 kJ/mol (1.4%) on average, and by at most 4. The forces leave out the grid's response. Adding it, on a finer grid, moved 34 structures' free energies by 0.3 kJ/mol on average (0.4% of a typical barrier), and by at most 3.", "separate_reactants": {"about": "The zero of every level is the cluster alone at 1 mol/L, and the etchant together with its waters at 1 mol/L, each in the continuum. The etchant's waters are arranged as in a further search, for forms with fewer hydrogen bonds, whose softer vibrations lower the free energy. ", "cluster": {"centre": "Si8", "centre's_charge": 0.07, "centre's_neighbours": [{"atoms": "Si8–Ge10", "group": "GeH₂(Si), which leaves", "length_ang": 2.396, "bond_order": 0.99, "charge": 0.1}, {"atoms": "Si8–Si7", "group": "SiH₂(Si)", "length_ang": 2.346, "bond_order": 0.99, "charge": 0.24, "angle_from_the_leaving_atom": 109}, {"atoms": "Si8–Si9", "group": "SiH₂(Si)", "length_ang": 2.346, "bond_order": 0.99, "charge": 0.24, "angle_from_the_leaving_atom": 109}, {"atoms": "Si8–H22", "group": "H", "length_ang": 1.492, "bond_order": 0.96, "charge": -0.08, "angle_from_the_leaving_atom": 110}], "highest_filled_eV": -9.347, "lowest_empty_eV": 0.428}, "etchant_with_its_waters": {"molecules": "HF₂⁻ + 3 H₂O", "highest_filled_eV": -11.33, "imaginary_modes_counted_as_real_per_cm": ["52i"]}}, "mechanism": "associative: the centre takes a new group, and the bond breaks afterwards", "lowest_path_found": [{"point": "the reactants' complex", "molecules": "GeSi₉H₁₆ + HF₂⁻ + 3 H₂O", "free_energy_at_25_C_kJ_per_mol": {"ωB97M-V": 35.6, "PBE0-D3(BJ)": 32.6, "r²SCAN-D4": 31.8, "LC-ωPBE-D3(BJ)": 35.5, "ωB97M-V in C-PCM": 40.8}, "energy_without_thermal_terms_by_ωB97M-V_kJ_per_mol": -27.8, "centre": "Si8", "centre's_charge": 0.07, "centre's_neighbours": [{"atoms": "Si8–Ge10", "group": "GeH₂(Si), which leaves", "length_ang": 2.396, "bond_order": 0.99, "charge": 0.1}, {"atoms": "Si8–Si7", "group": "SiH₂(Si)", "length_ang": 2.346, "bond_order": 0.99, "charge": 0.24, "angle_from_the_leaving_atom": 108}, {"atoms": "Si8–Si9", "group": "SiH₂(Si)", "length_ang": 2.345, "bond_order": 0.99, "charge": 0.24, "angle_from_the_leaving_atom": 110}, {"atoms": "Si8–H27", "group": "H", "length_ang": 1.492, "bond_order": 0.96, "charge": -0.08, "angle_from_the_leaving_atom": 110}], "imaginary_modes_counted_as_real_per_cm": ["7i"]}, {"point": "saddle 1", "what": "Between the two ends of its descents, Si8–F11 forms.", "unstable_mode_per_cm": "93i", "that_mode_mostly_changes": ["Si8–F11"], "free_energy_at_25_C_kJ_per_mol": {"ωB97M-V": 70.2, "PBE0-D3(BJ)": 73.6, "r²SCAN-D4": 67.2, "LC-ωPBE-D3(BJ)": 81.8, "ωB97M-V in C-PCM": 62.2}, "energy_without_thermal_terms_by_ωB97M-V_kJ_per_mol": -2.3, "centre": "Si8", "centre's_charge": 0.3, "centre's_neighbours": [{"atoms": "Si8–Ge10", "group": "GeH₂(Si), which leaves", "length_ang": 2.493, "bond_order": 0.82, "charge": -0.05}, {"atoms": "Si8–Si7", "group": "SiH₂(Si)", "length_ang": 2.344, "bond_order": 0.98, "charge": 0.23, "angle_from_the_leaving_atom": 96}, {"atoms": "Si8–Si9", "group": "SiH₂(Si)", "length_ang": 2.344, "bond_order": 0.98, "charge": 0.23, "angle_from_the_leaving_atom": 96}, {"atoms": "Si8–F11", "group": "F", "length_ang": 2.126, "bond_order": 0.18, "charge": -0.66, "hydrogen_bonds_accepted": 2, "angle_from_the_leaving_atom": 175}, {"atoms": "Si8–H27", "group": "H", "length_ang": 1.487, "bond_order": 0.93, "charge": -0.12, "angle_from_the_leaving_atom": 94}]}, {"point": "intermediate 1", "what": "an adduct", "molecules": "GeSi₉H₁₆F⁻ + HF + 3 H₂O", "free_energy_at_25_C_kJ_per_mol": {"ωB97M-V": 62.7, "PBE0-D3(BJ)": 66.8, "r²SCAN-D4": 59.9, "LC-ωPBE-D3(BJ)": 77.5, "ωB97M-V in C-PCM": 54.7}, "energy_without_thermal_terms_by_ωB97M-V_kJ_per_mol": -8.1, "centre": "Si8", "centre's_charge": 0.38, "centre's_neighbours": [{"atoms": "Si8–Ge10", "group": "GeH₂(Si), which leaves", "length_ang": 2.545, "bond_order": 0.75, "charge": -0.09}, {"atoms": "Si8–Si7", "group": "SiH₂(Si)", "length_ang": 2.346, "bond_order": 0.97, "charge": 0.22, "angle_from_the_leaving_atom": 93}, {"atoms": "Si8–Si9", "group": "SiH₂(Si)", "length_ang": 2.346, "bond_order": 0.97, "charge": 0.21, "angle_from_the_leaving_atom": 93}, {"atoms": "Si8–F11", "group": "F", "length_ang": 1.95, "bond_order": 0.25, "charge": -0.64, "hydrogen_bonds_accepted": 2, "angle_from_the_leaving_atom": 175}, {"atoms": "Si8–H27", "group": "H", "length_ang": 1.489, "bond_order": 0.91, "charge": -0.13, "angle_from_the_leaving_atom": 89}]}, {"point": "held point 1", "what": "No lower saddle was found for this part, in which Si8–Ge10 breaks. In its place this is the structure relaxed with Si8–Ge10 held apart, from which DFT falls to the bonded side when it's let go.", "force_left_on_that_bond_eV_per_ang": 0.11, "free_energy_at_25_C_kJ_per_mol": {"ωB97M-V": 97.1, "PBE0-D3(BJ)": 106.7, "r²SCAN-D4": 100.8, "LC-ωPBE-D3(BJ)": 128.3, "ωB97M-V in C-PCM": 94.9}, "energy_without_thermal_terms_by_ωB97M-V_kJ_per_mol": 30.1, "centre": "Si8", "centre's_charge": 0.74, "centre's_neighbours": [{"atoms": "Si8–Ge10", "group": "GeH₂(Si), which leaves", "length_ang": 4.306, "bond_order": 0, "charge": -0.41}, {"atoms": "Si8–Si7", "group": "SiH₂(Si)", "length_ang": 2.355, "bond_order": 0.97, "charge": 0.19, "angle_from_the_leaving_atom": 69}, {"atoms": "Si8–Si9", "group": "SiH₂(Si)", "length_ang": 2.354, "bond_order": 0.97, "charge": 0.19, "angle_from_the_leaving_atom": 70}, {"atoms": "Si8–F11", "group": "F", "length_ang": 1.656, "bond_order": 0.58, "charge": -0.6, "hydrogen_bonds_accepted": 0, "angle_from_the_leaving_atom": 165}, {"atoms": "Si8–H27", "group": "H", "length_ang": 1.491, "bond_order": 0.92, "charge": -0.14, "angle_from_the_leaving_atom": 90}]}, {"point": "intermediate 2", "what": "an intermediate with the bond broken and a new group on the centre", "molecules": "GeSi₉H₁₆F⁻ + HF + 3 H₂O", "free_energy_at_25_C_kJ_per_mol": {"ωB97M-V": 82.3, "PBE0-D3(BJ)": 87.9, "r²SCAN-D4": 80.7, "LC-ωPBE-D3(BJ)": 112.9, "ωB97M-V in C-PCM": 80.3}, "energy_without_thermal_terms_by_ωB97M-V_kJ_per_mol": 15.2, "centre": "Si8", "centre's_charge": 0.69, "centre's_neighbours": [{"atoms": "Si8–Ge10", "group": "GeH₂(Si), which leaves", "length_ang": 3.613, "bond_order": 0.07, "charge": -0.31}, {"atoms": "Si8–Si7", "group": "SiH₂(Si)", "length_ang": 2.352, "bond_order": 0.96, "charge": 0.2, "angle_from_the_leaving_atom": 81}, {"atoms": "Si8–Si9", "group": "SiH₂(Si)", "length_ang": 2.353, "bond_order": 0.96, "charge": 0.21, "angle_from_the_leaving_atom": 84}, {"atoms": "Si8–F12", "group": "F", "length_ang": 1.68, "bond_order": 0.53, "charge": -0.62, "hydrogen_bonds_accepted": 0, "angle_from_the_leaving_atom": 168}, {"atoms": "Si8–H27", "group": "H", "length_ang": 1.483, "bond_order": 0.92, "charge": -0.14, "angle_from_the_leaving_atom": 68}], "imaginary_modes_counted_as_real_per_cm": ["36i"]}, {"point": "saddle 2", "what": "Between the two ends of its descents, H36 moves from F11 to Ge10.", "unstable_mode_per_cm": "905i", "that_mode_mostly_changes": ["F11–H36", "Ge10–H36"], "free_energy_at_25_C_kJ_per_mol": {"ωB97M-V": 83.4, "PBE0-D3(BJ)": 91.3, "r²SCAN-D4": 79.0, "LC-ωPBE-D3(BJ)": 105.3, "ωB97M-V in C-PCM": 86.9}, "energy_without_thermal_terms_by_ωB97M-V_kJ_per_mol": 27.1, "centre": "Si8", "centre's_charge": 0.71, "centre's_neighbours": [{"atoms": "Si8–Ge10", "group": "GeH₂(Si), which leaves", "length_ang": 3.797, "bond_order": 0.05, "charge": -0.12}, {"atoms": "Si8–Si7", "group": "SiH₂(Si)", "length_ang": 2.356, "bond_order": 0.96, "charge": 0.2, "angle_from_the_leaving_atom": 77}, {"atoms": "Si8–Si9", "group": "SiH₂(Si)", "length_ang": 2.357, "bond_order": 0.96, "charge": 0.2, "angle_from_the_leaving_atom": 80}, {"atoms": "Si8–F12", "group": "F", "length_ang": 1.666, "bond_order": 0.56, "charge": -0.61, "hydrogen_bonds_accepted": 0, "angle_from_the_leaving_atom": 175}, {"atoms": "Si8–H27", "group": "H", "length_ang": 1.489, "bond_order": 0.92, "charge": -0.14, "angle_from_the_leaving_atom": 72}], "other_changing_bonds": [{"atoms": "Ge10–H36", "length_ang": 1.855, "bond_order": 0.54}, {"atoms": "F11–H36", "length_ang": 1.171, "bond_order": 0.37}]}, {"point": "the products' complex", "molecules": "GeSi₉H₁₇F₂⁻ + 3 H₂O", "free_energy_at_25_C_kJ_per_mol": {"ωB97M-V": -18.5, "PBE0-D3(BJ)": 15.4, "r²SCAN-D4": -5.4, "LC-ωPBE-D3(BJ)": 3.3, "ωB97M-V in C-PCM": -16.2}, "energy_without_thermal_terms_by_ωB97M-V_kJ_per_mol": -87.0, "centre": "Si8", "centre's_charge": 0.82, "centre's_neighbours": [{"atoms": "Si8–Ge10", "group": "GeH₃(Si), which leaves", "length_ang": 4.705, "bond_order": 0, "charge": 0.24}, {"atoms": "Si8–Si7", "group": "SiH₂(Si)", "length_ang": 2.353, "bond_order": 0.95, "charge": 0.18}, {"atoms": "Si8–Si9", "group": "SiH₂(Si)", "length_ang": 2.353, "bond_order": 0.95, "charge": 0.18}, {"atoms": "Si8–F11", "group": "F", "length_ang": 1.924, "bond_order": 0.31, "charge": -0.63, "hydrogen_bonds_accepted": 2}, {"atoms": "Si8–F12", "group": "F", "length_ang": 1.742, "bond_order": 0.45, "charge": -0.67, "hydrogen_bonds_accepted": 0}, {"atoms": "Si8–H27", "group": "H", "length_ang": 1.487, "bond_order": 0.91, "charge": -0.17}]}], "barrier": {"at_25_C_kJ_per_mol": {"ωB97M-V": 97.1, "PBE0-D3(BJ)": 106.7, "r²SCAN-D4": 100.8, "LC-ωPBE-D3(BJ)": 128.3, "ωB97M-V in C-PCM": 94.9}, "range_over_the_methods_kJ_per_mol": 33.4, "that_range_as_percent_of_ωB97M-V's_barrier": 34, "by_ωB97M-V_it_runs": "from the separate reactants to held point 1", "its_parts_by_ωB97M-V_kJ_per_mol": {"energy_in_a_vacuum": -47.6, "the_continuum": 77.8, "zero_point_energy": 5.2, "thermal_enthalpy": -2.6, "minus_T_times_entropy": 64.4}, "the_same_rise_by_the_structures'_B3LYP-D4_kJ_per_mol": 119.9}, "rates": [{"celsius": 25, "barrier_by_ωB97M-V_kJ_per_mol": 97.1, "log10_of_the_rate_per_second_with_1_mol_per_L_of_etchant": {"ωB97M-V": -4.2, "PBE0-D3(BJ)": -5.9, "r²SCAN-D4": -4.9, "LC-ωPBE-D3(BJ)": -9.7, "ωB97M-V in C-PCM": -3.8}, "log10_of_the_dilute_rate_constant_from_the_separate_reactants_by_ωB97M-V_L_per_mol_s": -4.2}, {"celsius": 80, "barrier_by_ωB97M-V_kJ_per_mol": 108.9, "log10_of_the_rate_per_second_with_1_mol_per_L_of_etchant": {"ωB97M-V": -3.2, "PBE0-D3(BJ)": -4.7, "r²SCAN-D4": -3.8, "LC-ωPBE-D3(BJ)": -7.9, "ωB97M-V in C-PCM": -2.9}}], "net_reaction": {"about": "That bond's reaction with the neutral reagent, between separate molecules in the continuum with no explicit water, each at 1 mol/L but for water, which is pure. Against eight measured equilibria, ωB97M-V's net reactions are 28 kJ/mol (109%) too favourable for the four in which HF replaces a borate's OH, and 6 (47%) off on average for the rest. Against the NBS tables (Wagman et al., J. Phys. Chem. Ref. Data 11, Suppl. 2, 1982), ωB97M-V in SMD hydrates a lone HF 14 kJ/mol (43%) too weakly, and a water 4 kJ/mol (16%) too strongly, which by itself makes the side with HF too high.", "smiles": "F + [SiH2]1[SiH]2[SiH2][SiH]3[SiH2][SiH]1[SiH2][SiH]([SiH2]2)[GeH2]3 >> F[SiH]1[SiH2][SiH]2[SiH2][SiH]([GeH3])[SiH2][SiH]([SiH2]1)[SiH2]2", "free_energy_at_25_C_kJ_per_mol": {"ωB97M-V": -42.4, "PBE0-D3(BJ)": -25.2, "r²SCAN-D4": -41.1, "LC-ωPBE-D3(BJ)": -29.5, "ωB97M-V in C-PCM": -42.1}, "energy_without_thermal_terms_by_ωB97M-V_kJ_per_mol": -67.7}, "other_saddles_or_held_points": {"about": "These are the structures' own B3LYP-D4 energies, with no thermal terms, above the reactants' complex. None is on the paths above.", "list": [{"between": ["the reactants' complex", "intermediate 2"], "is_a_saddle": true, "energy_kJ_per_mol": 106.3, "changing_bonds_ang": ["Si–Ge 3.08"]}]}, "starts_in_the_search": 9291, "doubts": ["Some of these results are doubtful; see the notes after them."], "series": ["MH–M′ in a ten-atom cage, as on a (111) face, in which what changes is the elements", "SiH–Ge at a corner of a ten-atom cage cut from silicon and capped with H, as on a (111) face, with Si elsewhere with each etchant"], "structures_ang": {"the separate cluster": ["Si -1.157 -1.137 -2.160", "Si 0.671 -2.024 -0.984", "Si 0.040 -2.414 1.244", "Si -0.646 -0.408 2.247", "Si -2.456 0.486 1.051", "Si -1.829 0.885 -1.177", "Si -0.043 2.409 -1.254", "Si 1.802 1.543 -0.092", "Si 2.450 -0.494 -1.059", "Ge 1.169 1.155 2.187", "H -0.777 -0.907 -3.582", "H -2.287 -2.108 -2.142", "H 1.094 -3.309 -1.613", "H 1.189 -2.989 1.999", "H -1.069 -3.408 1.279", "H -1.052 -0.662 3.660", "H -2.900 1.759 1.685", "H -3.605 -0.462 1.080", "H -2.992 1.444 -1.928", "H 0.325 2.670 -2.674", "H -0.459 3.704 -0.647", "H 2.934 2.512 -0.148", "H 3.623 -1.048 -0.326", "H 2.860 -0.278 -2.475", "H 0.742 2.484 2.850", "H 2.373 0.596 2.980"], "the reactants' complex": ["Si -1.587 2.227 -2.535", "Si -1.769 1.210 -0.427", "Si -2.331 -1.048 -0.731", "Si -0.662 -2.133 -1.972", "Si -0.461 -1.091 -4.065", "Si 0.098 1.172 -3.784", "Si 2.144 1.359 -2.647", "Si 1.979 0.358 -0.531", "Si 0.286 1.432 0.686", "Ge 1.440 -1.956 -0.835", "F -1.365 1.459 4.652", "F -2.207 -0.366 3.568", "O -0.320 -2.078 2.863", "O 2.101 -1.025 3.576", "O 1.352 1.324 4.932", "H -1.263 3.672 -2.374", "H -2.884 2.130 -3.262", "H -2.839 1.887 0.362", "H -2.496 -1.719 0.588", "H -3.632 -1.138 -1.452", "H -1.022 -3.569 -2.157", "H -1.746 -1.195 -4.812", "H 0.590 -1.773 -4.871", "H 0.212 1.825 -5.121", "H 3.220 0.700 -3.439", "H 2.502 2.798 -2.504", "H 3.278 0.484 0.192", "H 0.195 0.867 2.054", "H 0.611 2.881 0.809", "H 1.389 -2.692 0.522", "H 2.540 -2.631 -1.687", "H -1.782 0.568 4.118", "H -1.040 -1.434 3.082", "H -0.345 -2.174 1.899", "H 2.576 -0.808 2.760", "H 1.237 -1.406 3.277", "H 1.620 0.514 4.443", "H 0.379 1.372 4.820"], "saddle 1": ["Si 0.798 -1.613 -2.022", "Si 0.926 -2.257 0.230", "Si 3.170 -2.141 0.908", "Si 3.884 0.083 0.731", "Si 3.835 0.636 -1.545", "Si 1.606 0.575 -2.277", "Si 0.341 2.126 -1.042", "Si -0.064 1.398 1.149", "Si -0.367 -0.876 1.628", "Ge 2.314 1.487 1.892", "F -2.123 1.445 0.623", "F -3.462 0.851 -3.335", "O -4.096 0.650 2.165", "O -2.895 -0.187 -1.233", "O -4.923 -1.198 0.312", "H -0.595 -1.726 -2.532", "H 1.641 -2.537 -2.835", "H 0.441 -3.664 0.363", "H 4.007 -3.051 0.072", "H 3.278 -2.613 2.318", "H 5.282 0.202 1.245", "H 4.665 -0.304 -2.352", "H 4.382 2.006 -1.762", "H 1.548 0.951 -3.722", "H -0.894 2.439 -1.813", "H 1.139 3.386 -0.984", "H -0.516 2.393 2.156", "H 0.096 -1.129 3.025", "H -1.782 -1.332 1.562", "H 2.914 2.925 1.799", "H 2.480 1.119 3.400", "H -3.233 0.422 -2.437", "H -3.314 0.977 1.648", "H -3.718 0.227 2.951", "H -2.567 0.473 -0.560", "H -3.671 -0.614 -0.790", "H -4.713 -0.560 1.040", "H -5.819 -0.968 0.024"], "intermediate 1": ["Si 2.645 0.070 1.176", "Si 1.523 1.838 0.120", "Si 2.451 2.156 -2.012", "Si 2.090 0.209 -3.262", "Si 3.359 -1.474 -2.242", "Si 2.460 -1.881 -0.113", "Si 0.218 -2.562 -0.316", "Si -1.243 -0.785 -0.774", "Si -0.781 1.407 -0.077", "Ge -0.237 -0.388 -3.077", "F -2.148 -1.137 0.917", "F -4.792 2.106 0.301", "O -2.827 1.068 4.060", "O -4.186 0.310 1.814", "O -0.907 -0.710 3.248", "H 2.103 -0.154 2.545", "H 4.086 0.424 1.326", "H 1.707 3.080 0.930", "H 1.790 3.327 -2.657", "H 3.902 2.482 -1.896", "H 2.574 0.417 -4.662", "H 3.303 -2.734 -3.038", "H 4.797 -1.094 -2.124", "H 3.232 -2.975 0.551", "H 0.159 -3.543 -1.441", "H -0.139 -3.319 0.919", "H -2.557 -1.071 -1.414", "H -1.420 1.769 1.221", "H -1.319 2.361 -1.091", "H -0.380 -1.629 -4.022", "H -0.977 0.732 -3.882", "H -4.521 1.361 0.934", "H -3.771 0.666 2.642", "H -2.452 1.958 3.983", "H -3.475 -0.251 1.415", "H -2.076 0.454 3.859", "H -1.325 -0.951 2.388", "H -0.864 -1.536 3.751"], "held point 1": ["Si 1.789 1.551 -2.932", "Si 0.463 2.286 -1.141", "Si -1.788 1.737 -1.509", "Si -2.103 -0.576 -1.734", "Si -0.812 -1.182 -3.596", "Si 1.467 -0.751 -3.248", "Si 2.277 -1.930 -1.378", "Si 2.650 -0.528 0.477", "Si 1.236 1.315 0.858", "Ge -1.459 -1.801 0.281", "F 4.127 0.155 0.172", "F 0.502 2.009 4.935", "O -1.045 0.220 4.413", "O -2.867 0.878 2.479", "O 0.194 -1.935 3.290", "H 1.409 2.282 -4.174", "H 3.226 1.842 -2.661", "H 0.605 3.767 -1.009", "H -2.253 2.495 -2.709", "H -2.565 2.270 -0.348", "H -3.525 -0.723 -2.198", "H -0.960 -2.637 -3.895", "H -1.223 -0.453 -4.834", "H 2.257 -1.194 -4.436", "H 1.392 -3.067 -1.020", "H 3.619 -2.493 -1.716", "H 2.844 -1.325 1.721", "H 2.089 2.311 1.574", "H 0.114 0.955 1.756", "H -2.837 -1.414 1.026", "H -2.030 -3.191 -0.270", "H -0.143 1.260 4.698", "H -0.564 -0.556 4.025", "H -1.693 0.498 3.716", "H -2.879 0.081 1.911", "H -2.563 1.587 1.890", "H -0.110 -1.905 2.349", "H 1.159 -1.841 3.238"], "intermediate 2": ["Si -0.156 -3.845 0.777", "Si -1.609 -3.124 -0.916", "Si -0.421 -2.846 -2.923", "Si 1.230 -1.205 -2.672", "Si 2.704 -2.022 -1.043", "Si 1.591 -2.300 1.006", "Si 0.757 -0.247 1.790", "Si -1.431 0.297 1.117", "Si -2.712 -1.181 -0.190", "Ge 0.301 0.950 -1.986", "F -1.377 4.695 -0.020", "F -2.265 0.329 2.575", "O -0.861 4.103 2.643", "O 1.759 3.765 1.847", "O 0.836 4.043 -0.675", "H 0.399 -5.186 0.437", "H -0.894 -3.982 2.066", "H -2.660 -4.169 -1.114", "H -1.394 -2.442 -3.980", "H 0.096 -4.192 -3.321", "H 2.001 -1.147 -3.956", "H 3.317 -3.330 -1.422", "H 3.835 -1.073 -0.819", "H 2.556 -2.805 2.031", "H 0.788 -0.270 3.283", "H 1.679 0.841 1.362", "H -1.563 1.708 0.680", "H -3.274 -0.440 -1.353", "H -3.878 -1.621 0.637", "H -0.353 0.209 -0.690", "H -1.035 0.777 -2.847", "H 0.854 3.809 2.245", "H 2.061 2.858 2.006", "H -1.199 4.285 1.742", "H 0.800 3.152 -1.114", "H -1.334 3.308 2.934", "H 1.282 3.892 0.204", "H -0.429 4.407 -0.340"], "saddle 2": ["Si 3.171 1.113 1.740", "Si 1.291 1.967 2.849", "Si 0.258 3.603 1.518", "Si -0.453 2.687 -0.516", "Si 1.441 1.870 -1.627", "Si 2.522 0.236 -0.334", "Si 1.104 -1.616 -0.038", "Si -0.126 -1.650 1.971", "Si -0.139 0.195 3.437", "Ge -2.017 0.882 -0.133", "F -3.078 -0.833 -2.386", "F 0.595 -2.864 2.857", "O -0.880 -1.170 -3.987", "O -2.710 -3.272 -1.172", "O -0.718 -3.868 -3.108", "H 3.812 0.049 2.563", "H 4.176 2.196 1.539", "H 1.736 2.605 4.125", "H 1.230 4.723 1.340", "H -0.908 4.156 2.267", "H -1.046 3.777 -1.350", "H 2.409 2.960 -1.944", "H 1.049 1.241 -2.923", "H 3.733 -0.239 -1.068", "H 1.937 -2.854 -0.053", "H 0.163 -1.700 -1.183", "H -1.500 -2.175 1.739", "H -1.535 0.682 3.608", "H 0.312 -0.314 4.767", "H -2.942 1.495 0.982", "H -1.049 0.030 0.807", "H -2.889 -2.392 -1.570", "H -1.668 -0.983 -3.430", "H -0.183 -0.602 -3.623", "H -2.359 -3.073 -0.290", "H -2.708 -0.132 -1.524", "H -0.664 -2.957 -3.470", "H -1.370 -3.773 -2.380"], "the products' complex": ["Si 0.757 1.767 -0.451", "Si 1.936 0.320 0.968", "Si 3.522 -0.758 -0.387", "Si 2.536 -1.926 -2.168", "Si 1.063 -0.559 -3.379", "Si -0.495 0.525 -1.997", "Si -2.014 -0.981 -1.007", "Si -1.619 -1.343 1.285", "Si 0.570 -1.206 2.135", "Ge 1.378 -3.844 -1.342", "F -1.598 0.577 1.413", "F -1.702 -3.082 1.226", "O -0.757 2.315 3.361", "O -2.102 4.484 2.124", "O -3.155 2.543 0.479", "H 1.769 2.545 -1.229", "H -0.065 2.758 0.287", "H 2.707 1.139 1.953", "H 4.455 0.264 -0.944", "H 4.343 -1.708 0.418", "H 3.612 -2.406 -3.085", "H 1.858 0.472 -4.109", "H 0.367 -1.385 -4.407", "H -1.251 1.475 -2.870", "H -2.042 -2.234 -1.814", "H -3.362 -0.356 -1.168", "H -2.765 -1.268 2.230", "H 0.507 -0.698 3.539", "H 1.271 -2.521 2.203", "H 0.766 -4.654 -2.506", "H 0.243 -3.429 -0.395", "H -2.539 3.855 1.498", "H -2.598 1.785 0.774", "H -2.914 2.683 -0.449", "H -1.180 3.134 3.023", "H -1.021 1.638 2.705", "H 2.341 -4.771 -0.569", "H -2.824 4.850 2.656"]}, "notes_on_the_results": {"doubts": ["The highest point of the climb is held point 1, and no saddle, so the barrier is only a rough one."]}, "run_times": ["search by a learned potential (OrbMol-v2) plus a model of solvation (38 atoms): 1,065 s on 32 vCPUs (AMD EPYC).", "convergence of saddles, with the descents to their ends, by B3LYP-D4 in C-PCM water, in PySCF, 4 runs (38 atoms): 1,910 to 3,271 s each on 32 vCPUs (AMD EPYC, Intel Xeon).", "relaxation of the lowest candidates by B3LYP-D4 in C-PCM water, in PySCF, 4 runs (38 atoms): 1,446 to 2,074 s each on 32 vCPUs (AMD EPYC, Intel Xeon).", "vibrations by B3LYP-D4 in C-PCM water, in PySCF, 16 runs (26 to 38 atoms): 820 to 2,422 s each on 32 vCPUs (AMD EPYC, Intel Xeon).", "def2-TZVPD single points in PySCF, in four functionals in SMD water, and in ωB97M-V also in C-PCM and a vacuum, 9 runs (38 atoms): 888 to 1,506 s each on 16 vCPUs (AMD EPYC, Intel Xeon).", "search by a learned potential (OrbMol-v2) plus a model of solvation, 5 runs (12 to 38 atoms): 41 to 1,035 s each on 16 vCPUs (AMD EPYC).", "relaxed scan of a bond by B3LYP-D4 in C-PCM water, in PySCF (38 atoms): 2,044 s on 32 vCPUs (Intel Xeon).", "relaxation of the lowest candidates by B3LYP-D4 in C-PCM water, in PySCF, 2 runs (26 to 28 atoms): 74 to 788 s each on 16 vCPUs (AMD EPYC, Intel Xeon).", "relaxation of the lowest candidates by B3LYP-D4 in C-PCM water, in PySCF, 5 runs (2 to 12 atoms): 12 to 130 s each on 4 vCPUs (AMD EPYC, Intel Xeon).", "vibrations by B3LYP-D4 in C-PCM water, in PySCF, 4 runs (2 to 12 atoms): 7 to 189 s each on 4 vCPUs (AMD EPYC, Intel Xeon).", "def2-TZVPD single points in PySCF, in four functionals in SMD water, and in ωB97M-V also in C-PCM and a vacuum, 3 runs (2 to 12 atoms): 11 to 122 s each on 4 vCPUs (AMD EPYC, Intel Xeon).", "search by a learned potential (OrbMol-v2) plus a model of solvation (2 atoms): 11 s on 4 vCPUs (AMD EPYC).", "def2-TZVPD single points in PySCF, in four functionals in SMD water, and in ωB97M-V also in C-PCM and a vacuum, 2 runs (26 to 28 atoms): 373 to 786 s each on 8 vCPUs (AMD EPYC, Intel Xeon)."]}